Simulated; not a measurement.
{"step": "NiCp(NO)* + H* → Ni(NO)* + CpH*", "abbreviations": {"CpH": "cyclopentadiene, C5H6", "Cp": "cyclopentadienyl, C5H5"}, "face": "NiSi(010)", "about": "Part of a network of reactions for the thermal atomic layer deposition of NiSi on itself. The slab was cut from the crystal at rev-vdW-DF2's lattice (a = 5.156, b = 3.364, c = 5.600 Å), and is 6.7 Å thick, with its lowest 40% of atoms held and Ni and Si outermost. In rev-vdW-DF2 its surface energy is 16% above that of the lowest face that was tried, (111), at chemical potentials midway between those of the film's equilibria with its two neighbouring solids. In rev-vdW-DF2's tests of this slab with Cl, CO and an adatom, a finer k-mesh than the energies' moved an energy of adsorption by up to 0.01 eV (0.9%), a wider cell (where the site was the same) by 0.05 eV (3.9%), and more held layers by 0.03 eV (2.3%), where the percentages are of those energies' mean size. Large adsorbates in the wide cell also shift the top atoms sideways, by up to 0.5 Å, which those tests don't cover. ", "method": "Plane-wave PAW DFT in our DFT code. rev-vdW-DF2 made the structures and vibrations, from starts that learned potentials proposed, and r²SCAN+rVV10, optB88-vdW and RPBE are single points on those structures. optB88-vdW is close kin to rev-vdW-DF2, so their agreement shows little, and RPBE has no dispersion, so it binds large fragments too weakly. A star marks what is adsorbed. Each fragment is alone in its cell on a clean face, where a film that grows is crowded and rough. Energies are electronic, with no zero-point energy unless they say so. The slab is Ni40Si40, with its lowest 32 atoms held, in a cell of 1.16 nm² by 25 Å, with a dipole correction. Its k-mesh is 2×2 shifted for structures and 3×3 shifted for energies, which are extrapolated from a Gaussian smearing of 0.2 eV. Each energy had a search for lower electronic states. rev-vdW-DF2's also tested for a magnet, and the other methods have spin only where it found one. Wavenumbers are with the slab held still, so by the reduced mass the stretch of a bond to one of its atoms is too low, by up to about half where that atom is much the lighter. Reactants and products are each at their lowest found, and apart, from runs that aren't among those timed here. For a metal complex that any cycle doses, a whole silane, H2, O2, O3 and N2O, that is only among the forms in which it lands from the gas. Atoms count as bonded within 1.22 times the sum of their covalent radii plus 0.1 Å, and hollows of different stacking aren't told apart.", "search": "The learned potential PET-MAD began 64 scans, and refined the lowest. Another learned potential climbed from 32 copies of the lowest tops. DFT tried 2 of the lowest paths, and a lower one may exist. Moves between sites and conformers are taken to be faster than the step. One calculator jumped between all these structures, which is the likely cause of any warning on its trajectory's energy.", "known_errors": ["Against 15 barriers of small molecules on Ru, Rh, Ir and NiAl, derived from measurements (three are those of functionals that match molecular beams, one of them RPBE), the mean absolute error was 0.41 eV (46% of the mean size) in rev-vdW-DF2, 0.50 (55%) in r²SCAN+rVV10, 0.35 (39%) in optB88-vdW and 0.16 (18%) in RPBE. On average rev-vdW-DF2 put the 7 from the gas 0.56 eV (77%) too low, the 5 splittings on the surface 0.29 eV (31%) too low and the 3 recombinations 0.28 eV (22%) too high. In rev-vdW-DF2, 29 differences between them of over 0.2 eV (0.87 on average) were 58% off, and 86% had the right sign. So rev-vdW-DF2 missed our pass mark (0.2 eV and 25%, with differences under 50% off and 85% right in sign). RPBE met it. Trends between faces are barely tested. No measured case had a halogen, a precursor or a large ligand, or was on Mo or a silicide.", "In all 26 whole reactions that were checked against tabulated enthalpies (of metal halides, carbonyls and RuO₄), all four methods put the way from the gaseous precursor to the film too far uphill, by a mean 1.6 to 1.9 eV a molecule (47% to 57% of the mean size). Their spread doesn't show this error, and how it's shared among the steps is unknown.", "A random 162 steps were searched again on PET-MAD alone, about three times as hard and from another seed. In rev-vdW-DF2 its top was over 0.1 eV lower (about 14% of a typical barrier) in 24, and that much higher in 11. Only 10 of the lower ones were converged saddles that lead to the products, and those were at most 0.5 eV lower.", "As a test of the program alone, VASP made r²SCAN+rVV10 single points on the same structures for 1099 steps of smaller fragments without spin. Its barriers differed from our DFT code's by a mean 0.004 eV (0.6% of their mean size), and by at most 0.03."], "outcome": "On the lowest proposed path DFT couldn't converge this step's saddle, so the barrier is only an estimate, which may be too high or too low. The top is no stationary point: DFT relaxed it with its reacting coordinates held where PET-MAD's path was highest, and with springs on any other bond within the adsorbate that was about to part. Its distances from the slab were held too, as a first relaxation slid away from that point or was otherwise unsound. ", "reaction_energy_eV": {"rev-vdW-DF2": -0.54, "r²SCAN+rVV10": -0.62, "optB88-vdW": -0.4, "RPBE": -0.24, "range": "0.38 eV, 84% of their mean size (0.22 eV without RPBE)", "signs": "agree"}, "in_rev-vdW-DF2": {"apart": {"NiCp(NO)*": "Ni to 2 Ni and 1 Si; N to 1 Ni and 2 Si; O to 1 Si", "H*": "H to 1 Si", "Ni(NO)*": "Ni to 4 Ni and 3 Si; N to 1 Si; O to 1 Si", "CpH*": "C to 1 Si (×2); C to 1 Ni (×2)"}, "at_the_top": {"bonds_to_the_slab_Å": {"Ni1–Si(s)": [2.2, 2.42], "N12–Si(s)": [1.74], "O13–Si(s)": [1.74], "H14–Ni(s)": [1.66], "H14–Si(s)": [1.85]}, "own_bonds_Å": {"Ni1–C4": 2.02, "C2–C4": 1.46, "Ni1–C6": 2.16, "C4–C6": 1.45, "C6–C8": 1.41, "C2–C10": 1.41, "Ni1–N12": 1.92, "N12–O13": 1.46}, "bader_charge_e": -2.16, "bader_charges_e": {"Ni1": 0.21, "C2": -0.1, "C4": -0.17, "C6": -0.11, "C8": -0.04, "C10": -0.05, "N12": -0.94, "O13": -0.94}, "work_function_eV": {"clean": 5.01, "with_it": 4.68}, "d_band_centre_of_the_bonded_atoms_when_clean_eV": -1.77, "largest_move_of_a_slab_atom_Å": 0.26, "wavenumbers_cm-1": "38 53 81 88 122 128 166 176 219 343 357 438 488 546 550 579 605 709 733 745 762 804 806 833 863 884 983 986 1045 1049 1098 1235 1288 1291 1323 1405 1420 3090 3124 3130 3141 3150"}}, "run_times": ["a search for a fragment's poses with the learned potential PET-MAD (93 atoms): 1,223 s on 16 vCPUs (Intel Xeon).", "a search for a step's saddles with the learned potential PET-MAD (94 atoms): 4,013 s on 16 vCPUs (Intel Xeon).", "rev-vdW-DF2 search for a saddle and its ends in our DFT code, with the learned potential PET-MAD choosing the steps (94 atoms): 6,224 s on 16 vCPUs (Intel Xeon).", "rev-vdW-DF2 relaxation of a slab in our DFT code (80 atoms): 40 s on 16 vCPUs (Intel Xeon).", "rev-vdW-DF2 single point on a slab in our DFT code, with a search for lower electronic states, 3 runs (80 to 94 atoms): 38 to 570 s each on 16 vCPUs (Intel Xeon).", "r²SCAN+rVV10 single point on a slab in our DFT code, with a search for lower electronic states, 2 runs (80 to 94 atoms): 328 to 477 s each on 16 vCPUs (Intel Xeon).", "optB88-vdW single point on a slab in our DFT code, with a search for lower electronic states, 2 runs (80 to 94 atoms): 35 to 215 s each on 16 vCPUs (AMD EPYC, Intel Xeon).", "RPBE single point on a slab in our DFT code, with a search for lower electronic states, 2 runs (80 to 94 atoms): 28 to 40 s each on 16 vCPUs (AMD EPYC).", "searches for saddles and their ends with a learned potential, and not DFT (94 atoms): 31 s on one shared H100.", "rev-vdW-DF2 relaxation of a held top in our DFT code, with the learned potential PET-MAD choosing the steps (94 atoms): 105 s on 16 vCPUs (AMD EPYC).", "rev-vdW-DF2 force constants of an adsorbate by finite differences in our DFT code, 3 runs (94 atoms): 329 to 944 s each on 16 vCPUs (AMD EPYC, Intel Xeon)."]}